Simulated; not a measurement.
{"step": "SiCl2OH* → SiCl2* + OH*", "face": "CsCl-type RuSi(110)", "about": "Part of a network of reactions for the thermal atomic layer deposition of RuSi on itself. The slab was cut from the crystal at rev-vdW-DF2's lattice (a = 2.931 Å), and is 6.3 Å thick, with its lowest 50% of atoms held and Ru and Si outermost. In rev-vdW-DF2 it had the lowest surface energy of 8 endings of 5 low-index faces that aren't polar, each in its smallest cell, at chemical potentials midway between those of the film's equilibria with its two neighbouring solids. In rev-vdW-DF2's tests of this slab with Cl, CO and an adatom, a finer k-mesh than the energies' moved an energy of adsorption by up to 0.03 eV (1.5%), a wider cell (where the site was the same) by 0.02 eV (1.1%), and more held layers by 0.04 eV (2.2%), where the percentages are of those energies' mean size. The film is taken to be this form of the crystal, though it may grow in another, or be amorphous.", "method": "Plane-wave PAW DFT in our DFT code. rev-vdW-DF2 made the structures and vibrations, from starts that learned potentials proposed, and r²SCAN+rVV10, optB88-vdW and RPBE are single points on those structures. optB88-vdW is close kin to rev-vdW-DF2, so their agreement shows little, and RPBE has no dispersion, so it binds large fragments too weakly. A star marks what is adsorbed. Each fragment is alone in its cell on a clean face, where a film that grows is crowded and rough. Energies are electronic, with no zero-point energy unless they say so. The slab is Ru32Si32, with its lowest 32 atoms held, in a cell of 0.97 nm² by 22.5 Å, with a dipole correction. Its k-mesh is 2×2 shifted for structures and 3×3 for energies, which are extrapolated from a Gaussian smearing of 0.2 eV. Each energy had a search for lower electronic states. rev-vdW-DF2's also tested for a magnet, and the other methods have spin only where it found one. Wavenumbers are with the slab held still, so by the reduced mass the stretch of a bond to one of its atoms is too low, by up to about half where that atom is much the lighter. Reactants and products are each at their lowest found, and apart, from runs that aren't among those timed here. Atoms count as bonded within 1.22 times the sum of their covalent radii plus 0.1 Å, and hollows of different stacking aren't told apart.", "search": "The learned potential PET-MAD began 18 scans and 40 guesses with the bonds half made, and refined the lowest, which it also tried at 24 other places. Another learned potential climbed from 32 copies of the lowest tops. DFT tried 5 of the lowest paths, and a lower one may exist. Moves between sites and conformers are taken to be faster than the step. One calculator jumped between all these structures, which is the likely cause of any warning on its trajectory's energy.", "known_errors": ["Against 15 barriers of small molecules on Ru, Rh, Ir and NiAl, derived from measurements (three are those of functionals that match molecular beams, one of them RPBE), the mean absolute error was 0.41 eV (46% of the mean size) in rev-vdW-DF2, 0.50 (55%) in r²SCAN+rVV10, 0.35 (39%) in optB88-vdW and 0.16 (18%) in RPBE. On average rev-vdW-DF2 put the 7 from the gas 0.56 eV (77%) too low, the 5 splittings on the surface 0.29 eV (31%) too low and the 3 recombinations 0.28 eV (22%) too high. In rev-vdW-DF2, 29 differences between them of over 0.2 eV (0.87 on average) were 58% off, and 86% had the right sign. So rev-vdW-DF2 missed our pass mark (0.2 eV and 25%, with differences under 50% off and 85% right in sign). RPBE met it. Trends between faces are barely tested. No measured case had a halogen, a precursor or a large ligand, or was on Mo or a silicide.", "A random 162 steps were searched again on PET-MAD alone, about three times as hard and from another seed. In rev-vdW-DF2 its top was over 0.1 eV lower (about 14% of a typical barrier) in 24, and that much higher in 11. Only 10 of the lower ones were converged saddles that lead to the products, and those were at most 0.5 eV lower.", "As a test of the program alone, VASP made r²SCAN+rVV10 single points on the same structures for 1099 steps of smaller fragments without spin. Its barriers differed from our DFT code's by a mean 0.004 eV (0.6% of their mean size), and by at most 0.03."], "outcome": "The top is a saddle that was converged on DFT's forces, with a negative curvature along its mode. DFT relaxations from its two sides gave the structures before and after it. Those could stop at 0.05 eV/Å, so either may be a shelf and no true minimum.", "top_above_the_reactants_eV": {"rev-vdW-DF2": 1.02, "r²SCAN+rVV10": 1.15, "optB88-vdW": 0.91, "RPBE": 0.95, "range": "0.24 eV, 24% of their mean size (0.24 eV without RPBE)"}, "reaction_energy_eV": {"rev-vdW-DF2": 0.78, "r²SCAN+rVV10": 0.93, "optB88-vdW": 0.69, "RPBE": 0.65, "range": "0.28 eV, 37% of their mean size (0.24 eV without RPBE)", "signs": "agree"}, "rates": {"about": "By transition-state theory, at kT/h over the highest in free energy of the top and the two sides, with no tunnelling, diffusion or count of equivalent paths. Where two fragments meet, a constant is per site, and is to be multiplied by both coverages. The adsorbate's atoms vibrate harmonically on a rigid slab, with imaginary modes and those under 50 cm⁻¹ raised to that, which understates the entropy of what is loosely bound.", "°C": [200, 300, 400], "forward": {"rev-vdW-DF2_zero_point_change_to_the_top_eV": -0.02, "rev-vdW-DF2_prefactor_over_the_top_at_300_°C_per_s": "4.5e+12", "log10_rate_constant_per_s": {"rev-vdW-DF2": [1.9, 3.8, 5.2], "r²SCAN+rVV10": [0.6, 2.7, 4.2], "optB88-vdW": [3.1, 4.8, 6.0], "RPBE": [2.7, 4.5, 5.7], "range": [2.5, 2.1, 1.8], "range_without_RPBE": [2.5, 2.1, 1.8]}}, "backward": {"rev-vdW-DF2_zero_point_change_to_the_top_eV": 0.01, "rev-vdW-DF2_prefactor_over_the_top_at_300_°C_per_s": "1.6e+12", "log10_rate_constant_per_s": {"rev-vdW-DF2": [9.6, 10.0, 10.3], "r²SCAN+rVV10": [9.8, 10.2, 10.5], "optB88-vdW": [9.8, 10.2, 10.5], "RPBE": [9.0, 9.5, 9.9], "range": [0.8, 0.7, 0.6], "range_without_RPBE": [0.2, 0.2, 0.2]}}}, "in_rev-vdW-DF2": {"apart": {"SiCl2OH*": "Si to 1 Ru; Cl to 1 Ru", "SiCl2*": "Si to 2 Ru and 2 Si", "OH*": "O to 1 Si"}, "along_the_path": {"before": {"eV_against_the_top_on_the_structures_mesh": -0.68, "parting_O1–Si3_Å": 1.77, "bonded": "O to 1 Si; Si to 1 Ru and 1 Si"}, "top": {"eV_against_the_top_on_the_structures_mesh": 0.0, "parting_O1–Si3_Å": 3.09, "bonded": "O to 1 Si; Si to 1 Ru"}, "after": {"eV_against_the_top_on_the_structures_mesh": -0.03, "parting_O1–Si3_Å": 3.59, "bonded": "O to 1 Si; Si to 2 Ru and 1 Si; Cl to 1 Ru"}}, "at_the_top": {"bonds_to_the_slab_Å": {"O1–Si(s)": [1.69], "Si3–Ru(s)": [2.25]}, "own_bonds_Å": {"O1–H2": 0.97, "Si3–Cl4": 2.09, "Si3–Cl5": 2.06}, "bader_charge_e": -0.56, "bader_charges_e": {"O1": -1.38, "H2": 0.56, "Si3": 1.69, "Cl4": -0.72, "Cl5": -0.72}, "work_function_eV": {"clean": 5.14, "with_it": 4.96}, "d_band_centre_of_the_bonded_atoms_when_clean_eV": -1.33, "largest_move_of_a_slab_atom_Å": 0.7, "wavenumbers_cm-1": "18i 25 36 110 116 134 139 171 254 309 497 552 607 829 3667", "structure_Å": "O1 0.00 0.00 2.38; H2 0.47 -0.73 2.82; Si3 -0.86 2.96 2.09; Cl4 0.64 4.06 3.04; Cl5 -2.28 2.73 3.57; Si(s) 0.06 -0.01 0.69; Ru(s) -0.76 2.26 -0.04"}}, "run_times": ["a search for a fragment's poses with the learned potential PET-MAD (69 atoms): 318 s on 16 vCPUs (AMD EPYC).", "a search for a step's saddles with the learned potential PET-MAD (69 atoms): 1,082 s on 16 vCPUs (Intel Xeon).", "rev-vdW-DF2 search for a saddle and its ends in our DFT code, with the learned potential PET-MAD choosing the steps, 2 runs (69 atoms): 315 to 1,099 s each on 16 vCPUs (AMD EPYC).", "rev-vdW-DF2 relaxation of a slab in our DFT code (64 atoms): 22 s on 16 vCPUs (AMD EPYC).", "rev-vdW-DF2 single point on a slab in our DFT code, with a search for lower electronic states, 3 runs (64 to 69 atoms): 13 to 303 s each on 16 vCPUs (AMD EPYC).", "r²SCAN+rVV10 single point on a slab in our DFT code, with a search for lower electronic states, 2 runs (64 to 69 atoms): 57 to 139 s each on 16 vCPUs (AMD EPYC).", "optB88-vdW single point on a slab in our DFT code, with a search for lower electronic states, 2 runs (64 to 69 atoms): 25 to 40 s each on 16 vCPUs (AMD EPYC).", "RPBE single point on a slab in our DFT code, with a search for lower electronic states, 2 runs (64 to 69 atoms): 15 to 30 s each on 16 vCPUs (AMD EPYC).", "searches for saddles and their ends with a learned potential, and not DFT (69 atoms): 17 s on one shared H100.", "rev-vdW-DF2 force constants of an adsorbate by finite differences in our DFT code (69 atoms): 373 s on 16 vCPUs (AMD EPYC)."]}